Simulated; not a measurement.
{"formula": "UOS", "space_group": "P4/nmm", "property": "plasma frequency and Fermi velocity", "method": {"name": "r²SCAN", "program": "The DFT code and BoltzTraP2 26.3.1", "known_error": "In our tests on 28 metals, its plasma frequencies missed the measured ones by 13% in the median and were mostly too high, most of all in the magnets Fe and FeSn, at 1.7 and 2.6 times the measured."}, "notes": ["BoltzTraP2 interpolated the bands from 16338 irreducible k-points. The sums over the Fermi surface are at 300 K, without spin–orbit coupling, averaged over magnetic domains. The plasma frequency is Drude's, unscreened. All electrons are taken to have one mean free path λ, which isn't calculated. Correlations that make electrons heavier are left out.", "In reality an actinide's 5f bands are much changed by spin–orbit coupling and by correlation, which are left out, so these figures are only a rough guide wherever those bands reach the Fermi level.", "These are the figures of the magnetic order that is given, and can change much with that order.", "The remaining notes are on the crystal's structure and ground state.", "A partly filled 5f shell has several states in r²SCAN, and a calculation can end in one that is up to 0.1 eV per atom above the lowest, with another gap and another ranking of the magnetic orders.", "The ground state's moments on uranium are the spins alone, without the orbital moments that spin–orbit coupling brings. The real moments on uranium, and their order, may be quite different, or they may vanish.", "r²SCAN puts the filled 5f levels of uranium too high and the empty ones too low, which can close a gap, and then makes its magnetic order unreliable.", "Without a U, r²SCAN can turn an insulating oxide or halide with moments into a metal.", "r²SCAN can give a metal moments that are too large, or that the real one lacks, and can choose the wrong order."], "caution": "Some of these results are doubtful; see the notes after them.", "values": {"plasma_frequency_eV": 0.37, "rms_fermi_velocity_1e5_m_per_s": 1.8, "resistivity_times_mean_free_path_1e-16_ohm_m2": 700, "lowest_plasma_frequency_eV": 0.12, "highest_plasma_frequency_eV": 0.45, "resistivity_times_mean_free_path_along_best_axis_1e-16_ohm_m2": 490, "resistivity_times_mean_free_path_along_worst_axis_1e-16_ohm_m2": null, "spin_polarisation_of_current_percent": 100}, "structure": {"origin_choice": 2, "cell": {"a": 3.842, "c": 6.761}, "sites": [["U", "2c", 0.25, 0.25, 0.1996], ["O", "2a", 0.75, 0.25, 0], ["S", "2c", 0.25, 0.25, 0.6381]], "relaxed_in": "r²SCAN", "starting_structure": "a measured one from the Crystallography Open Database"}, "ground_state": {"method": "r²SCAN", "program": "dft", "energy_above_hull_meV_per_atom": 0, "magnetic_order": "ferromagnetic", "kind_of_order_is_decided_in_this_method": false}, "notes_on_the_results": {"notes": ["The plasma frequency is 0.45 eV in the ab plane and 0.12 along c, with a root mean square of 0.37.", "The resistivity times λ is 490 × 10⁻¹⁶ Ω m² in the ab plane and 4900 along c, with a harmonic mean of 700. A product of over 999 isn't given as a value, since it is only rough, and the k-mesh's noise can make it far too low.", "The mean plasma frequency is 0.37 eV for the majority spin and 0.00 eV for the minority spin, which add in squares. In these sums the two spins have 0.03 and 0.00 states per eV and atom. With one relaxation time, the current's spin polarisation is 100%, in favour of the majority spin.", "A plasma frequency under 0.2 eV may be mostly the k-mesh's noise.", "In this method it has few carriers, whose number rests on a slight overlap of the bands, so these figures are only rough.", "The remaining notes are on the crystal's structure and ground state.", "The magnetic order is undecided, since the lowest states are too close to rank with confidence.", "The gap depends on the order: in r²SCAN and on the same k-points, another state, with opposed spins and no net moment, has a gap of 0.27 eV. Relaxing the crystal in its magnetic order failed or led to another order, so its structure is not its own minimum.", "Spin–orbit coupling takes the ground state's density of states at the Fermi level from 0.03 to 0.49 per eV per atom."]}, "run_times": {"this_property": ["r²SCAN single point with band energies, 33 runs (6 atoms, 810 k-points, spin-polarised): from 6.7 min (bands at 320 k-points) to 10 min (bands at 1,021 k-points) on 16 vCPUs (AMD EPYC), summing to 4.4 h.", "BoltzTraP2, band interpolation and Boltzmann transport, 3 runs (6 atoms): from 6 s (9 bands, 361 irreducible k-points) to 31 s (10 bands, 2,690 irreducible k-points) on 4 vCPUs (AMD EPYC), summing to 46 s.", "BoltzTraP2, band interpolation and Boltzmann transport, 2 runs (6 atoms, 10 bands): 3.2 min (7,822 irreducible k-points) and 17 min (16,338 irreducible k-points) on 32 vCPUs.", "Together these used 82 vCPU-hours."]}}